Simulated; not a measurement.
{"material": "amorphous SiO₂/largely crystalline HfO₂ with an oxide layer of 75% Y and 25% Ta", "family": "dipole layers between amorphous silica and largely crystalline hafnia", "design": {"dopant": "Y", "codopant": "Ta", "share": 25}, "added_cations_1e14_per_cm2": {"Ta": 1.81, "Y": 5.44}, "method": "Learned potentials made this structure. NEP89 quenched the two films, and PET-MAD relaxed them, and then, with every mass set to 25 u, melted the middle of the stack at 5000 K, held it at 3200 K for 4.5 ps, cooled it to 1400 K in 9 ps and then to 100 K, and relaxed it. r²SCAN at 500 eV (PAW, Γ point, dipole correction) then relaxed it for up to 12 steps, towards 0.12 eV/Å. Atoms tagged 0 stayed where the potentials put them, and those tagged 2 moved as one body. The undoped stacks' and crystalline oxides' values were calculated beforehand in the DFT code, with the same PAW files. A threshold shift is the vacuum step of a blank, which is the same stack with a layer of HfO₂, less this stack's.", "check_against_measurements": "This method missed its check: for six elements, differences between mean shifts were 0.32 V off, where 0.25 was allowed and predicting no change gives 0.44. That supports a large change's direction, and not its size. The other quantities are unchecked. Measured with Y alone, in other stacks: −0.14 V for 0.1 nm of its oxide, and −0.22 V for 0.7 nm (Zheng et al., IEEE Transactions on Electron Devices, 2022).", "limits": "There is no silicon channel, gate metal or fixed charge, and the layer was put at the interface by hand. The potentials have no explicit long-range electrostatics. PET-MAD's energies favour large dipoles more than r²SCAN's do, so it probably exaggerates differences between layers. The slab's free faces can set its gap. The melt's height is fixed by an assumed volume for each oxide, which the added thickness mostly repeats.", "note": "This is one small glass. Its step scatters from glass to glass by 0.6 to 1.2 V, depending on the layer, so only the mean of many is a prediction. A state's shares are as the DFT code divides it among the atoms, and another division would give other shares.", "zero_of_the_shifts": "The blank only adds HfO₂ to HfO₂, which should shift nothing, yet its vacuum step lies 0.26 ± 0.05 V from that of the stack with no layer, for an unknown cause. So the zero of these shifts is unsure by about that much, and those from the blank were mostly more negative than the measured ones. This layer's mean shift is negative from the blank and positive from the stack with no layer, so the calculation doesn't show which way it moves a threshold.", "threshold_shift_of_all_cells_V": {"mean": -0.205, "standard_error": 0.072, "cells": 128, "mean_from_the_stack_with_no_layer": 0.06}, "r2SCAN": {"vacuum_step_hafnia_less_silica_eV": -2.284, "slab_gap_eV": 3.398, "highest_filled_state_shares": {"O": 0.96, "Si": 0.03, "Hf": 0.0, "Y": 0.01, "Ta": 0.0}, "lowest_empty_state_shares": {"O": 0.42, "Si": 0.0, "Hf": 0.56, "Y": 0.0, "Ta": 0.02}, "threshold_shift_V": 0.901, "largest_force_left_eV_per_angstrom": 0.061, "dopants": {"Ta": {"effective_coordination_number": 4.87, "oxygen_bond_angstrom": 1.946, "share_of_its_oxygens_on_Si": 0.2, "share_of_its_oxygens_on_Hf": 0.7}, "Y": {"effective_coordination_number": 5.04, "oxygen_bond_angstrom": 2.271, "share_of_its_oxygens_on_Si": 0.61, "share_of_its_oxygens_on_Hf": 0.54}}, "Si_O_Si_bridges": 38, "oxygens_on_one_Si": 20, "O_O_bonds": 0}, "structure_from_the_learned_potentials": {"cell_angstrom": [10.5, 10.5, 30.0], "elements": "O O O O O O O O Si O Si O O O Si O Si O O Si O Si O O Si Si Si O O O Si O O O Si O Si O O O Si O O O O O O O O Si Si Si Si O Si O O O O Si O O Si O Si O Si O O O Si Si Hf O O Hf Hf O O O O Hf O O O O O Hf O Hf O O O O Hf O O Hf O Hf O Hf O O O O O O Hf O O O O Hf Hf Hf O Hf O O Hf O O O Hf O Hf O O O Hf Hf O O Hf O Hf O O O Hf O Hf O Y O O O Y Y O O Y O O Y O O O Y O Ta O O O Ta", "tags": "0010101011011011001010000001111001010101011010001010001011110011101010112121222212122121111211212112121222112222121121221121221221221121111212111111111111111111111111", "positions_angstrom": [[5.346, 7.885, 5.814], [6.791, 5.822, 6.215], [8.528, 10.273, 10.6], [0.037, 2.566, 7.03], [3.474, 7.93, 16.434], [3.437, 4.273, 8.449], [8.99, 7.218, 15.755], [1.665, 0.792, 6.062], [4.253, 7.676, 11.923], [8.053, 1.56, 12.559], [1.586, 2.216, 6.824], [7.727, 5.292, 10.49], [7.349, 9.492, 12.765], [2.336, 8.826, 7.56], [7.193, 10.222, 9.638], [2.977, 6.658, 11.979], [7.77, 0.373, 6.663], [4.191, 5.452, 6.19], [7.453, 3.992, 13.059], [1.474, 7.513, 8.037], [6.769, 2.83, 10.786], [8.383, 5.905, 6.484], [7.542, 0.557, 8.258], [5.347, 9.317, 8.01], [9.937, 8.491, 6.274], [5.214, 8.133, 9.125], [2.143, 9.734, 6.199], [9.581, 3.306, 11.442], [0.633, 6.075, 14.461], [4.215, 8.236, 10.351], [8.452, 0.034, 12.232], [5.153, 6.782, 8.21], [8.458, 3.424, 8.349], [5.047, 1.534, 12.485], [2.932, 2.97, 9.264], [3.913, 8.797, 13.067], [5.375, 6.476, 6.612], [9.366, 0.313, 15.612], [8.534, 5.994, 8.109], [5.634, 6.97, 12.191], [9.028, 3.075, 6.851], [7.139, 1.712, 15.285], [10.167, 4.789, 9.432], [8.937, 9.77, 6.363], [1.669, 3.27, 10.298], [9.098, 7.178, 5.737], [3.725, 9.862, 5.758], [1.899, 6.135, 7.257], [5.907, 0.426, 10.294], [8.52, 4.809, 9.219], [10.498, 0.467, 14.398], [2.922, 4.879, 7.018], [5.168, 9.394, 6.382], [10.449, 7.977, 7.728], [7.71, 0.395, 16.05], [0.84, 8.941, 5.495], [6.786, 8.549, 9.715], [0.856, 8.005, 12.149], [9.909, 10.452, 12.997], [0.331, 4.119, 10.713], [6.382, 10.398, 5.949], [2.355, 1.893, 8.21], [9.5, 6.189, 14.498], [4.192, 2.416, 10.093], [7.985, 3.055, 11.871], [8.192, 1.866, 6.154], [5.45, 1.857, 10.969], [2.261, 3.598, 6.226], [1.609, 7.199, 9.641], [8.988, 4.465, 5.999], [1.489, 6.846, 11.245], [2.326, 6.964, 17.047], [3.925, 2.38, 24.08], [4.103, 1.078, 20.31], [2.636, 4.133, 24.45], [7.58, 9.304, 19.855], [1.26, 4.132, 22.98], [0.138, 9.382, 22.684], [7.917, 5.875, 22.49], [7.912, 9.377, 22.489], [4.961, 2.893, 18.121], [3.922, 9.38, 24.081], [7.672, 2.653, 19.111], [5.391, 5.881, 22.682], [5.076, 7.63, 24.501], [1.244, 0.531, 20.953], [2.664, 9.38, 22.497], [4.318, 4.333, 16.848], [9.24, 0.146, 19.98], [2.409, 5.937, 20.378], [9.897, 3.134, 17.165], [7.882, 7.629, 24.442], [10.47, 2.222, 19.449], [5.096, 6.109, 17.857], [1.259, 7.633, 22.982], [1.231, 7.583, 20.955], [2.631, 0.63, 24.452], [3.954, 9.439, 20.425], [8.793, 6.714, 13.212], [3.928, 5.88, 24.078], [5.561, 9.313, 19.146], [6.511, 4.132, 22.975], [1.515, 1.033, 17.568], [10.322, 7.633, 24.505], [5.078, 4.131, 24.503], [2.634, 7.633, 24.453], [6.859, 0.786, 20.76], [9.709, 5.944, 18.283], [9.17, 9.38, 24.073], [2.667, 5.884, 22.497], [0.14, 2.382, 22.684], [5.386, 9.382, 22.685], [3.837, 4.599, 19.824], [9.172, 2.381, 24.074], [2.447, 1.081, 15.821], [7.231, 3.691, 14.983], [5.074, 0.631, 24.505], [5.64, 2.366, 19.88], [7.88, 0.633, 24.438], [10.32, 0.631, 24.502], [10.033, 0.983, 17.915], [8.001, 0.539, 17.629], [7.883, 4.133, 24.451], [9.326, 8.038, 20.112], [6.503, 0.632, 22.973], [7.914, 2.389, 22.49], [0.571, 9.307, 20.106], [0.143, 5.883, 22.689], [10.325, 4.13, 24.504], [2.85, 3.024, 16.03], [1.257, 0.632, 22.98], [9.172, 5.879, 24.076], [6.149, 4.061, 20.88], [9.16, 4.232, 20.402], [6.506, 7.632, 22.972], [6.861, 7.516, 20.829], [5.442, 5.856, 19.836], [4.114, 7.295, 20.512], [7.809, 8.302, 18.016], [2.666, 2.378, 22.498], [8.642, 6.193, 20.567], [5.388, 2.382, 22.684], [8.841, 2.109, 20.634], [2.441, 9.37, 19.326], [2.151, 2.307, 20.079], [1.418, 4.232, 20.881], [2.099, 6.67, 18.603], [1.285, 10.034, 14.785], [5.428, 10.388, 13.775], [7.598, 7.205, 11.598], [0.832, 5.391, 11.587], [10.379, 9.383, 18.11], [5.53, 8.357, 17.136], [4.115, 0.224, 15.499], [5.399, 4.346, 15.265], [0.856, 4.071, 15.55], [0.727, 1.928, 14.635], [2.548, 5.454, 16.417], [6.721, 9.662, 15.705], [1.879, 8.016, 14.021], [9.139, 4.672, 15.021], [9.605, 7.666, 17.454], [0.893, 7.576, 16.555], [7.392, 5.618, 19.19], [7.401, 4.304, 16.982], [8.663, 4.158, 18.259]]}, "structure_after_r2SCAN": {"cell_angstrom": [10.5, 10.5, 30.0], "elements": "O O O O O O O O Si O Si O O O Si O Si O O Si O Si O O Si Si Si O O O Si O O O Si O Si O O O Si O O O O O O O O Si Si Si Si O Si O O O O Si O O Si O Si O Si O O O Si Si Hf O O Hf Hf O O O O Hf O O O O O Hf O Hf O O O O Hf O O Hf O Hf O Hf O O O O O O Hf O O O O Hf Hf Hf O Hf O O Hf O O O Hf O Hf O O O Hf Hf O O Hf O Hf O O O Hf O Hf O Y O O O Y Y O O Y O O Y O O O Y O Ta O O O Ta", "tags": "0010101011011011001010000001111001010101011010001010001011110011101010112121222212122121111211212112121222112222121121221121221221221121111212111111111111111111111111", "positions_angstrom": [[5.346, 7.885, 5.814], [6.791, 5.822, 6.215], [8.576, 10.273, 10.536], [0.037, 2.566, 7.03], [3.564, 7.704, 16.043], [3.437, 4.273, 8.449], [9.166, 7.003, 15.597], [1.665, 0.792, 6.062], [4.307, 7.647, 11.886], [8.09, 1.512, 12.523], [1.586, 2.216, 6.824], [7.718, 5.245, 10.493], [7.468, 9.437, 12.692], [2.336, 8.826, 7.56], [7.206, 10.204, 9.62], [3.024, 6.639, 11.958], [7.77, 0.373, 6.663], [4.191, 5.452, 6.19], [7.443, 3.944, 12.988], [1.474, 7.513, 8.037], [6.791, 2.76, 10.74], [8.383, 5.905, 6.484], [7.542, 0.557, 8.258], [5.347, 9.317, 8.01], [9.937, 8.491, 6.274], [5.214, 8.133, 9.125], [2.143, 9.734, 6.199], [9.599, 3.272, 11.408], [0.813, 5.925, 14.288], [4.217, 8.25, 10.344], [8.549, 0.008, 12.164], [5.153, 6.782, 8.21], [8.458, 3.424, 8.349], [5.082, 1.506, 12.481], [2.932, 2.97, 9.264], [4.021, 8.779, 13.029], [5.375, 6.476, 6.612], [9.542, 0.315, 15.538], [8.534, 5.994, 8.109], [5.69, 6.937, 12.134], [9.028, 3.075, 6.851], [7.29, 1.674, 15.296], [10.165, 4.802, 9.43], [8.937, 9.77, 6.363], [1.671, 3.254, 10.286], [9.098, 7.178, 5.737], [3.725, 9.862, 5.758], [1.899, 6.135, 7.257], [5.918, 0.376, 10.315], [8.52, 4.809, 9.219], [10.675, 0.419, 14.296], [2.922, 4.879, 7.018], [5.168, 9.394, 6.382], [10.449, 7.977, 7.728], [7.877, 0.32, 15.96], [0.84, 8.941, 5.495], [6.796, 8.536, 9.704], [0.911, 7.984, 12.145], [10.011, 10.441, 12.917], [0.341, 4.109, 10.69], [6.382, 10.398, 5.949], [2.355, 1.893, 8.21], [9.681, 6.022, 14.315], [4.193, 2.396, 10.094], [8.003, 3.009, 11.817], [8.192, 1.866, 6.154], [5.454, 1.825, 10.95], [2.261, 3.598, 6.226], [1.623, 7.196, 9.635], [8.988, 4.465, 5.999], [1.523, 6.829, 11.231], [2.422, 6.864, 16.828], [4.163, 2.352, 23.827], [4.379, 1.041, 20.126], [2.874, 4.106, 24.197], [7.854, 9.35, 19.468], [1.497, 4.104, 22.727], [0.375, 9.355, 22.43], [8.155, 5.848, 22.236], [8.149, 9.349, 22.236], [5.236, 2.766, 17.94], [4.159, 9.352, 23.828], [8.01, 2.602, 18.953], [5.628, 5.853, 22.429], [5.313, 7.602, 24.248], [1.476, 0.517, 20.696], [2.901, 9.353, 22.244], [4.435, 4.263, 16.83], [9.561, 0.191, 19.704], [2.669, 5.952, 20.098], [10.09, 3.018, 16.928], [8.119, 7.601, 24.188], [10.774, 2.315, 19.195], [5.375, 6.212, 17.584], [1.496, 7.605, 22.729], [1.447, 7.552, 20.719], [2.868, 0.603, 24.199], [4.266, 9.425, 20.211], [8.936, 6.586, 13.063], [4.165, 5.852, 23.825], [5.786, 9.287, 18.871], [6.748, 4.104, 22.722], [1.725, 0.944, 17.451], [10.56, 7.605, 24.252], [5.315, 4.103, 24.25], [2.871, 7.606, 24.2], [7.107, 0.679, 20.532], [9.981, 5.883, 18.145], [9.408, 9.352, 23.82], [2.905, 5.856, 22.244], [0.377, 2.355, 22.431], [5.624, 9.355, 22.432], [4.001, 4.717, 19.196], [9.41, 2.354, 23.82], [2.678, 0.946, 15.733], [7.358, 3.633, 14.909], [5.311, 0.604, 24.252], [5.968, 2.262, 19.664], [8.118, 0.605, 24.185], [10.558, 0.604, 24.249], [10.23, 0.954, 17.732], [8.142, 0.354, 17.566], [8.121, 4.106, 24.198], [9.564, 8.071, 19.85], [6.741, 0.604, 22.72], [8.152, 2.362, 22.237], [0.862, 9.272, 19.809], [0.38, 5.856, 22.436], [10.562, 4.102, 24.251], [3.091, 2.88, 15.927], [1.494, 0.604, 22.727], [9.409, 5.852, 23.823], [6.211, 4.029, 20.599], [9.432, 4.227, 20.292], [6.744, 7.604, 22.719], [7.109, 7.493, 20.547], [5.714, 5.896, 19.508], [4.355, 7.256, 20.299], [8.035, 8.201, 17.746], [2.903, 2.35, 22.245], [8.899, 6.219, 20.333], [5.625, 2.355, 22.431], [9.256, 2.153, 20.468], [2.763, 9.368, 19.104], [2.442, 2.266, 19.813], [1.752, 4.205, 20.638], [2.191, 6.843, 18.404], [1.441, 9.971, 14.699], [5.578, 10.311, 13.659], [7.661, 7.172, 11.549], [0.874, 5.369, 11.553], [10.608, 9.319, 17.847], [5.51, 8.435, 16.81], [4.33, -0.051, 15.568], [5.556, 4.304, 15.272], [1.054, 3.94, 15.344], [0.944, 1.846, 14.503], [2.602, 5.282, 16.424], [6.937, 9.601, 15.506], [2.02, 7.928, 13.99], [9.328, 4.493, 14.788], [9.795, 7.582, 17.246], [1.047, 7.519, 16.247], [7.662, 5.517, 19.025], [7.71, 4.338, 16.828], [8.959, 4.106, 18.08]]}, "run_times": ["melt and quench of 2 cells with the learned potential PET-MAD, 64 runs (166 atoms): 3,038 to 5,411 s each on 4 vCPUs (AMD EPYC).", "r²SCAN relaxation, 128 runs (166 atoms): 117 to 782 s each on 16 vCPUs (AMD EPYC, Intel Xeon).", "HSE06 single point, 4 runs (166 atoms): 373 to 841 s each on 16 vCPUs (AMD EPYC, Intel Xeon)."]}